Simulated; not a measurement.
{"material": "amorphous SiO₂/largely crystalline HfO₂ with an oxide layer of 50% Dy and 50% Sn", "family": "dipole layers between amorphous silica and largely crystalline hafnia", "design": {"dopant": "Sn", "codopant": "Dy", "share": 50}, "added_cations_1e14_per_cm2": {"Dy": 3.63, "Sn": 3.63}, "method": "Learned potentials made this structure. NEP89 quenched the two films, and PET-MAD relaxed them, and then, with every mass set to 25 u, melted the middle of the stack at 5000 K, held it at 3200 K for 4.5 ps, cooled it to 1400 K in 9 ps and then to 100 K, and relaxed it. r²SCAN in our DFT code at 500 eV (PAW, Γ point, dipole correction) then relaxed it for up to 12 steps, towards 0.12 eV/Å. Atoms tagged 0 stayed where the potentials put them, and those tagged 2 moved as one body. The undoped stacks' and crystalline oxides' values were calculated beforehand in our DFT code, with the same PAW files. A threshold shift is the vacuum step of a blank, which is the same stack with a layer of HfO₂, less this stack's. The learned potential is poor for open 4f shells, so it melted Y in place of Dy, and only the DFT relaxation tells the two apart. There Dy is trivalent, with its 4f electrons held in the core, so their levels are left out of the gap.", "check_against_measurements": "This method missed its check: for six elements, differences between mean shifts were 0.32 V off, where 0.25 was allowed and predicting no change gives 0.44. That supports a large change's direction, and not its size. The other quantities are unchecked. Measured with Dy alone, in other stacks: about −0.25 V from a 1 nm cap, of which an unknown share reached the interface (Van Elshocht et al., Journal of Vacuum Science and Technology B 27, 209, 2009). No measured shift was compared for Sn.", "limits": "There is no silicon channel, gate metal or fixed charge, and the layer was put at the interface by hand. The potentials have no explicit long-range electrostatics. PET-MAD's energies favour large dipoles more than r²SCAN's do, so it probably exaggerates differences between layers. The slab's free faces can set its gap. The melt's height is fixed by an assumed volume for each oxide, which the added thickness mostly repeats.", "note": "This is one small glass. Its step scatters from glass to glass by 0.6 to 1.2 V, depending on the layer, so only the mean of many is a prediction. A state's shares are as our DFT code divides it among the atoms, and another division would give other shares.", "caution": "Some of these results are doubtful; see the notes after them.", "zero_of_the_shifts": "The blank only adds HfO₂ to HfO₂, which should shift nothing, yet its vacuum step lies 0.26 ± 0.05 V from that of the stack with no layer, for an unknown cause. So the zero of these shifts is unsure by about that much, and those from the blank were mostly more negative than the measured ones. This layer's mean shift is negative from the blank and positive from the stack with no layer, so the calculation doesn't show which way it moves a threshold.", "threshold_shift_of_all_cells_V": {"mean": -0.231, "standard_error": 0.069, "cells": 121, "mean_from_the_stack_with_no_layer": 0.03}, "r2SCAN": {"vacuum_step_hafnia_less_silica_eV": -1.42, "slab_gap_eV": 2.753, "highest_filled_state_shares": {"O": 0.93, "Si": 0.07, "Hf": 0.0, "Sn": 0.0, "Dy": 0.0}, "lowest_empty_state_shares": {"O": 0.58, "Si": 0.02, "Hf": 0.05, "Sn": 0.32, "Dy": 0.03}, "threshold_shift_V": -0.402, "largest_force_left_eV_per_angstrom": 0.057, "dopants": {"Dy": {"effective_coordination_number": 5.08, "oxygen_bond_angstrom": 2.256, "share_of_its_oxygens_on_Si": 0.22, "share_of_its_oxygens_on_Hf": 0.61}, "Sn": {"effective_coordination_number": 5.05, "oxygen_bond_angstrom": 2.043, "share_of_its_oxygens_on_Si": 0.35, "share_of_its_oxygens_on_Hf": 0.47}}, "Si_O_Si_bridges": 42, "oxygens_on_one_Si": 11, "O_O_bonds": 0}, "structure_from_the_learned_potentials": {"cell_angstrom": [10.5, 10.5, 29.0], "elements": "O O Si O O O O O O Si Si Si Si O O Si O Si O O O Si Si O O Si O O Si O O O O Si O Si Si O O Si O O O O O O O O Si O O O Si O O O O Si Si Si Si O Si Si O O O O O Si O O Hf O O Hf O Hf Hf O O O Hf Hf O O Hf O Hf O Hf O O O Hf O Hf O O O O O Hf O O O O O O O O O O O O O O O O Hf O O Hf Hf O O O Hf O O Hf Hf O O O Hf O O Hf Hf O Hf Hf Hf O Sn O O O O Sn O Sn O O O Dy O O Dy O O Dy Dy Sn O", "tags": "1100100101001000111011101110101010011110011010010110010101100001001110102121212121212111222222121111122122221112111121111112112222112222122121221111111111111111111111", "positions_angstrom": [[1.778, 2.287, 10.075], [4.514, 8.661, 9.721], [0.344, 5.976, 6.024], [9.718, 9.804, 5.213], [2.625, 4.461, 8.561], [4.152, 6.838, 7.711], [7.251, 0.693, 5.097], [8.424, 4.163, 11.117], [0.529, 8.757, 7.332], [7.19, 10.474, 11.138], [0.458, 9.596, 8.704], [3.5, 6.407, 6.284], [5.282, 5.377, 11.655], [6.832, 5.11, 6.574], [0.654, 3.058, 7.756], [5.507, 4.121, 6.443], [7.01, 10.326, 9.553], [9.423, 8.423, 11.025], [7.857, 5.59, 8.961], [6.113, 8.684, 7.717], [3.698, 0.612, 10.632], [4.087, 4.337, 8.894], [8.031, 5.637, 10.575], [4.323, 5.068, 5.827], [3.136, 8.93, 11.889], [1.64, 9.264, 11.335], [5.595, 3.999, 12.441], [5.189, 3.599, 7.951], [0.536, 2.112, 9.051], [5.562, 2.706, 5.571], [6.67, 6.137, 11.306], [8.28, 10.356, 7.3], [8.339, 9.438, 11.745], [6.818, 10.139, 7.984], [4.544, 0.043, 5.181], [4.333, 9.651, 10.993], [5.964, 3.789, 13.985], [5.749, 9.955, 11.744], [9.66, 9.102, 9.566], [5.759, 1.071, 5.734], [3.595, 9.379, 7.331], [4.283, 6.308, 12.504], [7.612, 1.512, 11.431], [9.48, 6.137, 6.954], [2.889, 2.334, 12.53], [8.721, 3.647, 7.305], [3.735, 7.748, 5.322], [1.68, 9.165, 9.714], [0.486, 8.895, 5.697], [9.649, 2.244, 9.871], [0.33, 8.484, 11.89], [1.92, 6.02, 6.502], [4.563, 8.34, 8.135], [1.584, 8.064, 18.004], [1.916, 9.595, 5.253], [4.733, 4.89, 10.219], [0.292, 7.362, 5.128], [5.372, 8.475, 16.32], [8.891, 2.594, 11.286], [8.717, 0.44, 5.829], [3.476, 9.358, 5.703], [0.119, 4.393, 5.546], [10.071, 3.192, 6.54], [2.45, 1.46, 11.279], [9.642, 1.796, 5.827], [0.574, 0.648, 8.328], [10.24, 8.32, 19.893], [1.333, 0.32, 11.779], [9.826, 2.321, 12.537], [8.234, 5.179, 7.442], [9.056, 6.861, 10.933], [5.866, 0.78, 7.33], [6.646, 5.878, 22.376], [3.274, 2.32, 16.517], [4.898, 6.992, 22.085], [6.801, 6.791, 18.35], [6.645, 4.505, 23.848], [4.984, 4.225, 19.853], [1.399, 3.214, 23.476], [6.618, 8.293, 19.701], [3.148, 4.506, 23.847], [10.129, 0.327, 20.252], [8.398, 8.465, 23.472], [3.059, 1.651, 18.55], [1.4, 9.72, 21.889], [5.08, 5.496, 18.193], [8.425, 4.204, 19.761], [10.104, 3.024, 20.133], [3.146, 5.878, 22.374], [3.147, 9.755, 23.848], [10.148, 0.632, 22.372], [10.147, 4.508, 23.849], [3.148, 2.064, 23.903], [6.648, 7.314, 23.901], [1.489, 9.412, 19.737], [1.399, 4.469, 21.892], [10.188, 6.841, 18.444], [8.727, 2.863, 17.998], [6.677, 5.615, 20.222], [4.71, 8.175, 17.853], [8.549, 8.138, 18.06], [8.396, 4.47, 21.893], [8.398, 3.214, 23.476], [1.372, 5.467, 18.215], [10.148, 2.066, 23.9], [3.147, 7.314, 23.899], [4.898, 1.743, 22.086], [10.148, 7.317, 23.9], [8.54, 0.233, 18.172], [10.01, 9.298, 14.97], [7.543, 3.617, 14.162], [8.396, 9.719, 21.888], [2.635, 4.201, 14.753], [3.07, 0.331, 20.248], [8.445, 5.592, 18.245], [6.116, 9.897, 16.165], [8.397, 6.994, 22.084], [3.229, 8.28, 19.919], [6.728, 3.096, 19.891], [4.603, 3.912, 16.51], [4.197, 8.126, 15.234], [6.686, 0.266, 20.2], [10.206, 1.587, 18.666], [6.647, 0.629, 22.376], [8.836, 1.218, 15.522], [3.109, 3.07, 20.079], [10.147, 9.758, 23.842], [1.399, 8.465, 23.472], [4.897, 9.716, 21.891], [1.399, 1.746, 22.085], [8.411, 9.448, 19.763], [1.37, 4.158, 19.812], [4.898, 4.467, 21.89], [6.648, 2.064, 23.902], [6.648, 9.756, 23.847], [4.898, 8.462, 23.474], [10.171, 5.594, 20.191], [8.397, 1.745, 22.084], [3.147, 0.629, 22.376], [3.177, 6.75, 18.454], [1.397, 6.994, 22.084], [4.896, 9.514, 19.741], [10.146, 5.88, 22.376], [4.898, 3.213, 23.474], [4.708, 0.373, 18.325], [1.191, 5.247, 15.857], [4.957, 2.66, 14.638], [1.765, 0.589, 14.727], [6.568, 3.309, 16.675], [6.621, 7.409, 16.383], [3.755, 6.289, 14.418], [4.721, 2.94, 18.307], [8.457, 3.155, 15.893], [1.828, 6.789, 14.503], [1.354, 0.261, 18.216], [3.248, 5.766, 16.527], [8.273, 9.533, 16.248], [10.31, 3.844, 15.645], [5.384, 5.109, 14.873], [10.273, 0.713, 13.863], [3.185, 5.606, 20.145], [1.3, 2.78, 18.292], [1.348, 8.595, 15.71], [6.592, 1.611, 18.27], [2.929, 2.187, 14.516], [0.011, 6.81, 16.398]]}, "structure_after_r2SCAN": {"cell_angstrom": [10.5, 10.5, 29.0], "elements": "O O Si O O O O O O Si Si Si Si O O Si O Si O O O Si Si O O Si O O Si O O O O Si O Si Si O O Si O O O O O O O O Si O O O Si O O O O Si Si Si Si O Si Si O O O O O Si O O Hf O O Hf O Hf Hf O O O Hf Hf O O Hf O Hf O Hf O O O Hf O Hf O O O O O Hf O O O O O O O O O O O O O O O O Hf O O Hf Hf O O O Hf O O Hf Hf O O O Hf O O Hf Hf O Hf Hf Hf O Sn O O O O Sn O Sn O O O Dy O O Dy O O Dy Dy Sn O", "tags": "1100100101001000111011101110101010011110011010010110010101100001001110102121212121212111222222121111122122221112111121111112112222112222122121221111111111111111111111", "positions_angstrom": [[1.808, 2.277, 10.062], [4.526, 8.629, 9.726], [0.344, 5.976, 6.024], [9.718, 9.804, 5.213], [2.627, 4.5, 8.561], [4.152, 6.838, 7.711], [7.251, 0.693, 5.097], [8.486, 4.155, 11.137], [0.529, 8.757, 7.332], [7.199, 10.473, 11.135], [0.458, 9.596, 8.704], [3.5, 6.407, 6.284], [5.349, 5.332, 11.627], [6.832, 5.11, 6.574], [0.654, 3.058, 7.756], [5.507, 4.121, 6.443], [7.0, 10.338, 9.552], [9.437, 8.415, 11.014], [7.89, 5.573, 8.965], [6.113, 8.684, 7.717], [3.726, 0.579, 10.588], [4.082, 4.324, 8.895], [8.083, 5.618, 10.572], [4.323, 5.068, 5.827], [3.153, 8.915, 11.886], [1.664, 9.258, 11.32], [5.744, 3.969, 12.4], [5.189, 3.599, 7.951], [0.551, 2.11, 9.05], [5.562, 2.706, 5.571], [6.704, 6.125, 11.257], [8.28, 10.356, 7.3], [8.334, 9.412, 11.716], [6.818, 10.139, 7.984], [4.544, 0.043, 5.181], [4.355, 9.627, 10.988], [6.147, 3.757, 13.931], [5.761, 9.95, 11.75], [9.663, 9.095, 9.556], [5.759, 1.071, 5.734], [3.595, 9.379, 7.331], [4.366, 6.252, 12.5], [7.639, 1.503, 11.44], [9.48, 6.137, 6.954], [2.998, 2.313, 12.485], [8.721, 3.647, 7.305], [3.735, 7.748, 5.322], [1.687, 9.167, 9.703], [0.486, 8.895, 5.697], [9.674, 2.229, 9.883], [0.341, 8.51, 11.885], [1.92, 6.02, 6.502], [4.563, 8.34, 8.135], [1.816, 7.968, 17.962], [1.916, 9.595, 5.253], [4.733, 4.821, 10.237], [0.292, 7.362, 5.128], [5.591, 8.41, 16.284], [8.93, 2.575, 11.305], [8.717, 0.44, 5.829], [3.476, 9.358, 5.703], [0.119, 4.393, 5.546], [10.071, 3.192, 6.54], [2.506, 1.45, 11.246], [9.642, 1.796, 5.827], [0.574, 0.648, 8.328], [10.475, 8.194, 19.846], [1.389, 0.32, 11.774], [9.875, 2.27, 12.542], [8.234, 5.179, 7.442], [9.099, 6.846, 10.932], [5.866, 0.78, 7.33], [6.894, 5.72, 22.316], [3.483, 2.28, 16.458], [5.145, 6.834, 22.025], [7.037, 6.68, 18.298], [6.892, 4.347, 23.788], [5.221, 4.105, 19.792], [1.646, 3.057, 23.416], [6.838, 8.173, 19.642], [3.396, 4.348, 23.787], [10.376, 0.197, 20.18], [8.645, 8.307, 23.412], [3.29, 1.548, 18.486], [1.647, 9.562, 21.829], [5.304, 5.4, 18.138], [8.66, 4.069, 19.695], [10.334, 2.886, 20.076], [3.393, 5.72, 22.313], [3.394, 9.597, 23.788], [10.395, 0.474, 22.312], [10.394, 4.35, 23.789], [3.395, 1.907, 23.843], [6.895, 7.157, 23.841], [1.719, 9.3, 19.676], [1.646, 4.311, 21.832], [10.412, 6.724, 18.409], [8.96, 2.761, 17.934], [6.919, 5.483, 20.156], [4.918, 8.089, 17.8], [8.773, 8.022, 18.028], [8.643, 4.312, 21.833], [8.645, 3.056, 23.416], [1.603, 5.366, 18.164], [10.395, 1.909, 23.84], [3.394, 7.156, 23.838], [5.145, 1.585, 22.025], [10.395, 7.16, 23.84], [8.771, 0.113, 18.113], [10.247, 9.266, 14.975], [7.721, 3.583, 14.116], [8.643, 9.561, 21.828], [2.749, 4.17, 14.644], [3.301, 0.205, 20.18], [8.672, 5.476, 18.186], [6.333, 9.835, 16.152], [8.644, 6.836, 22.024], [3.46, 8.152, 19.877], [6.964, 2.967, 19.812], [4.843, 3.84, 16.477], [4.42, 8.064, 15.198], [6.927, 0.141, 20.132], [10.433, 1.473, 18.596], [6.894, 0.471, 22.315], [9.013, 1.151, 15.491], [3.342, 2.941, 20.017], [10.394, 9.6, 23.782], [1.646, 8.307, 23.412], [5.144, 9.558, 21.831], [1.646, 1.588, 22.025], [8.64, 9.334, 19.709], [1.599, 4.031, 19.75], [5.146, 4.309, 21.83], [6.895, 1.907, 23.841], [6.895, 9.598, 23.787], [5.145, 8.304, 23.414], [10.407, 5.456, 20.132], [8.644, 1.588, 22.024], [3.394, 0.471, 22.316], [3.402, 6.644, 18.412], [1.644, 6.837, 22.023], [5.12, 9.401, 19.679], [10.394, 5.722, 22.316], [5.146, 3.056, 23.414], [4.936, 0.274, 18.273], [1.364, 5.202, 15.78], [5.14, 2.624, 14.58], [1.95, 0.584, 14.695], [6.79, 3.238, 16.628], [6.849, 7.351, 16.344], [3.927, 6.234, 14.416], [4.956, 2.83, 18.249], [8.654, 3.088, 15.826], [2.014, 6.775, 14.497], [1.585, 0.146, 18.136], [3.457, 5.676, 16.471], [8.483, 9.407, 16.221], [10.488, 3.796, 15.583], [5.581, 5.064, 14.837], [10.458, 0.672, 13.849], [3.426, 5.474, 20.087], [1.524, 2.671, 18.234], [1.576, 8.566, 15.714], [6.825, 1.491, 18.188], [3.105, 2.174, 14.463], [0.209, 6.745, 16.369]]}, "notes_on_the_results": {"known_limit": "Where our DFT code holds a lanthanide's 4f shell in the core, it uses pslibrary's PAW files with an added f projector. That projector was set by agreement with VASP, so a repeat in VASP isn't wholly independent. "}, "run_times": ["melt and quench of 2 cells with the learned potential PET-MAD, 64 runs (166 atoms): 2,540 to 7,335 s each on 4 vCPUs (AMD EPYC, Intel Xeon).", "r²SCAN relaxation in our DFT code, 127 runs (166 atoms): 110 to 2,167 s each on 16 vCPUs (AMD EPYC, Intel Xeon).", "HSE06 single point in our DFT code, 3 runs (166 atoms): 571 to 743 s each on 16 vCPUs (AMD EPYC)."]}